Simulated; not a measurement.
{"material": "amorphous Si₇₅H₁₆O₉ at 2.196 g/cm³", "family": "covalent amorphous films", "design": {"base": "Si", "second": "O", "second_percent": 9, "third": "H", "third_percent": 16, "fourth": null, "fourth_percent": 0, "packing": 96}, "nominal_atomic_percent": {"H": 16.0, "O": 9.0, "Si": 75.0}, "method": "One cell of this glass, which learned potentials quenched from the melt and DFT then relaxed. One cell's values scatter about the glass's. Springs hindered gas molecules from forming while it was hot, and O from bonding to C or H. The density is an input. So fast a quench leaves far more dangling bonds than a real film has, and the composition may really crystallise or unmix. VASP then calculated the cells in r²SCAN+rVV10 at one k-point, without spin. A cell counts as relaxed if no force is over 0.15 eV/Å. A learned potential proposes how the ions follow a strain or a field, and directions in which it slides are pinned. That can leave one cell's modulus a fifth too high. The moduli are Voigt's averages, an upper bound. Neighbours are counted within 0.4 Å of the sum of their covalent radii but not across four-membered rings, and their means are over the atoms other than hydrogen. The mean bond length averages each kind of bond's median, and leaves out bonds to hydrogen. The formation energy is from the elements' crystals and molecules, whose runs had their own cutoff and k-meshes, with no correction. The electrons' responses are plain r²SCAN's. The spectrum is of independent electrons on a finer mesh, with the empty bands raised by HSE06's shift. The index is at 633 nm, from ε∞ in a finite field, with that spectrum's dispersion. A defect's absorption can pull a cell's index below √ε∞.", "check_against_measurements": {"summary": "Against measurements on deposited films, at their measured densities, this method's mean error, and its root-mean-square error in a change, were: Young's modulus 15% high and 31% (9 cases, and 4 with no value); index 31% high and 76% (10 cases, and 7 with no value); dielectric constant κ 4% low and 23% (13 cases, and 1 with no value). Over amorphous materials of all sorts, they were 1% high and 2% for 50 bond lengths, and 1% high and 13% for 53 coordination numbers. The index did no better than predicting no change. No formation energy or thermal conductivity was compared.", "properties": {"Young's modulus": {"bar": "missed, with an error in a change of 31%, against a bar of 22% and 143% for predicting no change", "least_change_taken_as_resolved": "37%"}, "dielectric constant κ": {"bar": "missed, with an error in a change of 23%, against a bar of 15% and 40% for predicting no change", "least_change_taken_as_resolved": "27%"}, "mean bond length": {"bar": "missed, with an error in a change of 2.7% among films, against a bar of 2% and 22% for predicting no change", "least_change_taken_as_resolved": "4%"}, "mean coordination number": {"bar": "missed, with an error in a change of 13% (15% among films), against a bar of 10% and 69% for predicting no change", "least_change_taken_as_resolved": "17%"}}, "failed": {"refractive index": "an error in a change of 76%, against a bar of 3.5% and 18% for predicting no change"}}, "atoms_in_the_cell": {"H": 18, "O": 10, "Si": 84}, "density_g_per_cm3": 2.196, "youngs_modulus_gpa": 90.742, "mean_coordination": 3.745, "mean_bond_length_angstrom": 2.266, "formation_energy_ev_per_atom": -0.174, "pressure_gpa": 1.25, "bulk_modulus_gpa": 56.823, "shear_modulus_gpa": 36.772, "failures": [], "structure_from_the_learned_potential": {"cubic_cell_side_angstrom": 12.426, "positions_angstrom": {"H": [[10.428, 9.312, 2.42], [2.375, 2.139, 0.743], [10.728, 10.252, 0.179], [9.255, 0.434, 8.299], [4.918, 9.448, 9.437], [2.529, 11.863, 3.699], [1.584, 0.203, 6.211], [0.46, 2.776, 8.332], [10.853, 11.997, 6.772], [12.027, 9.218, 10.973], [10.251, 2.601, 7.96], [10.254, 12.375, 12.371], [0.986, 0.624, 1.531], [9.505, 2.171, 11.218], [11.501, 2.653, 5.561], [6.016, 10.838, 3.892], [0.05, 8.63, 8.9], [10.726, 12.129, 3.296]], "O": [[3.03, 12.277, 0.199], [0.869, 10.848, 0.525], [2.04, 10.856, 10.537], [0.822, 0.56, 11.331], [3.454, 12.129, 8.728], [11.441, 1.663, 9.73], [0.786, 12.35, 8.777], [11.292, 11.538, 10.369], [3.012, 9.496, 0.396], [1.996, 10.158, 7.941]], "Si": [[2.253, 10.398, 3.599], [8.902, 3.136, 7.663], [2.133, 5.222, 7.498], [4.686, 8.187, 10.223], [5.539, 1.976, 0.522], [3.709, 5.305, 5.624], [8.393, 3.756, 0.943], [4.527, 9.021, 0.002], [10.362, 8.953, 6.059], [4.384, 0.669, 9.716], [8.366, 2.423, 5.521], [0.603, 4.776, 4.096], [7.567, 11.404, 10.727], [4.318, 9.113, 3.97], [10.643, 1.136, 2.868], [1.742, 9.731, 1.392], [5.441, 5.878, 1.431], [0.385, 5.98, 6.144], [7.274, 5.085, 2.633], [1.427, 8.008, 5.7], [10.356, 6.339, 11.657], [0.273, 5.38, 9.223], [4.523, 0.165, 11.962], [6.877, 3.979, 4.675], [1.827, 6.214, 2.699], [5.824, 5.046, 6.51], [7.753, 10.792, 1.482], [0.824, 7.595, 9.639], [10.269, 6.616, 4.008], [0.3, 1.84, 1.992], [2.882, 8.934, 7.261], [7.089, 8.662, 6.835], [2.982, 7.2, 8.847], [6.555, 0.255, 9.011], [10.899, 4.598, 3.221], [6.55, 6.815, 10.165], [7.502, 10.983, 3.811], [10.585, 6.622, 6.322], [9.424, 11.902, 7.178], [8.25, 7.192, 3.122], [2.239, 1.516, 5.953], [6.447, 1.022, 2.464], [3.108, 7.174, 4.377], [0.106, 9.586, 4.726], [8.597, 1.599, 1.76], [7.084, 6.519, 7.858], [10.517, 4.677, 0.899], [1.174, 4.859, 11.35], [7.864, 0.098, 5.562], [10.781, 2.787, 10.751], [5.0, 9.703, 6.271], [7.19, 2.517, 9.162], [1.537, 2.631, 3.96], [8.249, 8.899, 4.8], [3.504, 3.068, 0.526], [10.469, 4.946, 9.757], [6.893, 3.319, 11.52], [5.554, 5.233, 11.541], [12.27, 0.333, 10.036], [8.783, 12.395, 0.105], [3.614, 2.837, 9.248], [3.434, 4.313, 11.028], [3.48, 4.844, 1.946], [9.187, 5.453, 7.823], [12.225, 3.3, 0.108], [5.894, 11.973, 6.775], [3.609, 3.654, 3.876], [0.592, 7.758, 1.499], [11.436, 8.409, 3.05], [8.361, 7.667, 11.451], [1.829, 2.913, 7.784], [5.962, 10.855, 12.334], [5.41, 2.277, 4.136], [10.905, 10.147, 11.144], [7.769, 8.454, 1.222], [0.205, 6.975, 11.768], [5.375, 3.118, 7.752], [8.931, 9.55, 10.175], [1.709, 11.735, 11.887], [10.417, 2.702, 4.532], [8.971, 9.724, 7.835], [4.641, 1.423, 6.15], [5.497, 8.154, 1.899], [2.067, 11.362, 8.978]]}}, "structure_relaxed_by_dft": {"cubic_cell_side_angstrom": 12.426, "positions_angstrom": {"H": [[10.362, 9.298, 2.446], [2.339, 2.153, 0.602], [10.735, 10.206, 0.168], [9.233, 0.475, 8.311], [4.858, 9.501, 9.432], [2.47, 11.874, 3.681], [1.596, 0.262, 6.28], [0.51, 2.885, 8.427], [10.886, 12.024, 6.823], [12.103, 9.327, 10.912], [10.295, 2.607, 7.927], [10.289, 12.35, 0.027], [1.02, 0.614, 1.555], [9.513, 2.085, 11.186], [11.513, 2.633, 5.557], [5.997, 10.831, 3.923], [0.077, 8.655, 8.837], [10.686, 12.116, 3.298]], "O": [[3.035, 12.26, 0.221], [0.866, 10.841, 0.517], [2.074, 10.849, 10.536], [0.838, 0.548, 11.31], [3.442, 12.197, 8.732], [11.493, 1.69, 9.683], [0.775, 12.296, 8.767], [11.228, 11.61, 10.387], [2.98, 9.441, 0.391], [2.082, 10.155, 7.942]], "Si": [[2.224, 10.399, 3.586], [8.928, 3.12, 7.649], [2.314, 5.253, 7.445], [4.682, 8.218, 10.207], [5.534, 1.985, 0.506], [3.74, 5.298, 5.538], [8.388, 3.756, 0.924], [4.506, 9.006, 12.422], [10.327, 8.964, 6.064], [4.403, 0.678, 9.745], [8.364, 2.399, 5.514], [0.579, 4.762, 4.139], [7.592, 11.408, 10.756], [4.318, 9.113, 3.967], [10.616, 1.117, 2.845], [1.71, 9.701, 1.384], [5.411, 5.88, 1.46], [0.391, 5.952, 6.229], [7.269, 5.07, 2.621], [1.418, 7.972, 5.712], [10.339, 6.337, 11.664], [0.166, 5.408, 9.236], [4.526, 0.145, 11.973], [6.905, 3.966, 4.66], [1.785, 6.197, 2.701], [5.853, 5.037, 6.475], [7.737, 10.786, 1.493], [0.828, 7.612, 9.585], [10.245, 6.567, 4.045], [0.292, 1.82, 1.993], [2.914, 8.918, 7.231], [7.091, 8.649, 6.841], [3.002, 7.181, 8.828], [6.58, 0.254, 9.043], [10.884, 4.578, 3.231], [6.54, 6.839, 10.164], [7.482, 10.966, 3.818], [10.59, 6.637, 6.357], [9.446, 11.931, 7.202], [8.229, 7.171, 3.141], [2.246, 1.576, 6.009], [6.394, 0.977, 2.457], [3.087, 7.185, 4.351], [0.097, 9.531, 4.694], [8.545, 1.605, 1.763], [7.068, 6.511, 7.861], [10.518, 4.668, 0.904], [1.154, 4.841, 11.328], [7.884, 0.078, 5.557], [10.775, 2.743, 10.739], [5.024, 9.708, 6.263], [7.225, 2.524, 9.161], [1.519, 2.635, 3.984], [8.229, 8.886, 4.795], [3.491, 3.067, 0.487], [10.381, 4.902, 9.785], [6.876, 3.342, 11.501], [5.552, 5.278, 11.555], [12.276, 0.336, 10.017], [8.81, 12.375, 0.141], [3.694, 2.862, 9.289], [3.447, 4.374, 11.022], [3.44, 4.831, 1.924], [9.162, 5.443, 7.819], [12.213, 3.282, 0.102], [5.911, 11.986, 6.788], [3.597, 3.62, 3.837], [0.542, 7.724, 1.474], [11.376, 8.364, 3.03], [8.345, 7.678, 11.462], [1.884, 2.98, 7.872], [5.962, 10.826, 12.334], [5.424, 2.291, 4.123], [10.926, 10.175, 11.125], [7.787, 8.457, 1.245], [0.201, 6.979, 11.714], [5.407, 3.13, 7.748], [8.946, 9.552, 10.179], [1.721, 11.725, 11.884], [10.422, 2.667, 4.53], [8.941, 9.756, 7.842], [4.659, 1.45, 6.163], [5.496, 8.164, 1.898], [2.094, 11.36, 8.979]]}}, "run_times": ["melt and quenches on learned NEPs in LAMMPS, and an anneal on PET-MAD-S 1.6, 6 runs (112 atoms): 8,024 to 8,156 s each on 4 vCPUs (AMD EPYC).", "r²SCAN+rVV10 relaxation in VASP, 6 runs (112 atoms): 428 to 1,404 s each on 16 vCPUs (AMD EPYC).", "r²SCAN response to a field in VASP, 3 runs (112 atoms): 1,863 to 3,261 s each on 16 vCPUs (AMD EPYC).", "r²SCAN+rVV10 force constants in VASP, 3 runs (112 atoms): 848 to 1,736 s each on 16 vCPUs (AMD EPYC, Intel Xeon).", "r²SCAN+rVV10 elastic constants in VASP, 6 runs (112 atoms): 836 to 2,418 s each on 16 vCPUs (AMD EPYC, Intel Xeon).", "HSE06 levels in VASP, 4 runs (112 atoms): 172 to 240 s each on 16 vCPUs (AMD EPYC, Intel Xeon).", "r²SCAN optical spectrum in VASP, 4 runs (112 atoms): 813 to 1,679 s each on 16 vCPUs (AMD EPYC).", "r²SCAN response to a field in VASP, with no result: 189 s on 16 vCPUs (AMD EPYC)."]}